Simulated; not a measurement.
{"formula": "Lu6Ge4O17", "space_group": "P2/c", "property": "point defect", "of": {"defect": "interstitial O"}, "method": {"name": "r²SCAN supercell at one k-point, searched from several starting structures in PBEsol, corrected for its size, and set against HSE06's band edges", "program": "VASP 6.6.1, with our DFT code for the band edges and the permittivity, and pydefect 0.10.1 for the correction", "known_error": "This sort of defect wasn't checked systematically, but donors' levels deeper than 0.1 eV were 0.4 eV from measured ones on average, and anion vacancies' 0.6 eV; formation energies were 0.5 eV off for Schottky and Frenkel pairs, nearly all in halides, and a like calculation of neutral oxygen vacancies was 0.8 eV off."}, "notes": ["Charges from +2 to −2 were calculated, in a supercell of 108 atoms whose images lie 12.0 Å apart. There, at one mean-value k-point, away from Γ, VASP relaxed 19 defect structures with PBEsol, and then, with r²SCAN, the best at each charge that the defect held. A relaxation stops, often at its first step in the second functional, once it is predicted to gain under 4 meV more in the first or 8 meV in the second, and that gain is counted. One that runs out of steps may have up to 50 meV left. The size correction (after Kumagai and Oba) uses a static permittivity of 9.1 to 12.0 by axis.", "Each charge's spin was chosen at a k-point that splits degenerate levels, and in PBEsol unless another came close there, so a higher one may be the true one. Only its likeliest places were calculated, so a lower one may have been missed. Only the nearest neighbours are listed, so longer bonds may be left out.", "The remaining notes are on the crystal's structure and ground state.", "The gap in r²SCAN is typically 20 to 30% too narrow, by our tests."], "caution": "Some of these results are doubtful; see the notes after them.", "structure": {"cell": {"a": 10.89, "b": 6.868, "c": 10.528, "beta": 111.58}, "sites": [["Lu", "4g", 0.073, 0.1617, 0.4266], ["Lu", "4g", 0.3304, 0.4053, 0.6946], ["Lu", "4g", 0.4515, 0.2533, 0.0256], ["Ge", "4g", 0.117, 0.3613, 0.8967], ["Ge", "4g", 0.2764, 0.0761, 0.229], ["O", "2e", 0, 0.5296, 0.25], ["O", "4g", 0.0549, 0.1558, 0.9488], ["O", "4g", 0.1286, 0.1426, 0.2482], ["O", "4g", 0.1461, 0.4477, 0.5128], ["O", "4g", 0.2573, 0.1122, 0.6119], ["O", "4g", 0.2597, 0.3239, 0.8623], ["O", "4g", 0.344, 0.2764, 0.1722], ["O", "4g", 0.4005, 0.0222, 0.3872], ["O", "4g", 0.4855, 0.4229, 0.6126]], "relaxed_in": "r²SCAN", "starting_structure": "a measured one from the Crystallography Open Database"}, "values": {"stable_charges": null, "transition_levels": null, "formation_energy_with_fermi_level_at_valence_band_top_eV": null, "formation_energy_with_fermi_level_in_mid_gap_eV": null}, "ground_state": {"method": "r²SCAN", "program": "our DFT code", "energy_above_hull_meV_per_atom": 14, "magnetic_order": "none"}, "notes_on_the_results": {"notes": ["The band edges are HSE06's, by our DFT code, 5.4 eV apart. Aligned by the mean electrostatic potential, HSE06's valence-band top lies 0.88 eV below r²SCAN's, and its conduction-band bottom 0.36 eV above r²SCAN's, whose gap is 4.14 eV with the supercell's settings. Unless it is said below, a deep level stays put while those edges move, so its depth changes by that edge's shift.", "The defect's levels aren't settled, since r²SCAN puts Lu's 4f levels so high that they make much of the valence-band top, and would take a hole that belongs elsewhere.", "What follows is what came out all the same, and none of it is settled. As the Fermi level rises through the gap, the defect's charge goes from +2 to 0, then −2. (+2/0) lies 1.21 eV above the valence-band top and 4.17 eV below the conduction-band bottom. It takes more than one electron at once, but there the charge +1 lies 0.06 eV higher, so near that a negative U isn't shown. (0/−2) lies 2.16 eV above the valence-band top and 3.21 eV below the conduction-band bottom. It takes more than one electron at once, but there the charge −1 lies 0.02 eV higher, so near that a negative U isn't shown.", "At a charge of −2, it has 1 Ge at 1.88 Å and 2 Lu at 2.17 to 2.21 Å, and one O atom has moved 0.8 Å away from it. At a charge of 0, it has 1 O at 1.48 Å. At a charge of +2, it has 2 O at 1.46 to 1.49 Å, and one Lu atom has moved 1.0 Å away from it.", "Formation energy, not settled: 1.24 eV with the Fermi level in mid-gap (−0.13 eV at the valence-band top and −4.14 eV at the conduction-band bottom), under the conditions of growth that favour the defect most, with a chemical potential, counted from the element at 0 K, of −1.10 eV for O, in equilibrium with O₂ gas at 1000 K and 1 bar. Under the conditions that favour it least, it costs 1.87 eV more. Where the energy is below zero, the defect would form until it had moved the Fermi level. These energies put the crystal 14 meV per atom above its competing phases of other formulas, which is within the functional's error, so it is taken as level with them, which narrows the chemical potentials' range or fixes them.", "At a charge of 0 the defect can capture an electron from the conduction-band bottom, which frees 3.19 eV. Its luminescence isn't settled, since with the atoms held the charge of −1 didn't stay on the defect, so these numbers are only for information. The atoms then rearrange, by 27.0 amu^½ Å in mass-weighted distance, and give 3.55 eV to phonons, which is more than that, so it gives off no light. Of that relaxation, 0.17 eV is the correction for the cell's size, mostly for the ions' polarisation beyond it. The motion and its forces are only those within the cell. An atom moves by 1.5 Å or more, so that distance is too long if a like site lies nearer. By the forces that set off that motion, the phonons' mean energy is 6 meV, and so the Huang–Rhys factor is 604. The two states' parabolas cross 0.01 eV up, which is the classical barrier to capture without light. Any error in HSE06's gap passes into these energies. This capture is at the level (0/−1), 2.19 eV above the valence-band top and 3.19 eV below the conduction-band bottom. That isn't among the levels above, since the state at a charge of −1 misses being stable by 0.02 eV where it comes nearest. In that state, with one unpaired electron and 89% of the atoms' spin on two O, it has 1 Ge at 1.99 Å, 1 O at 2.16 Å and 2 Lu at 2.27 Å."]}, "run_times": {"this_property": ["Our DFT code, r²SCAN single point (54 atoms, 18 k-points): 12 s on 16 vCPUs (AMD EPYC).", "Our DFT code, HSE06 single point with band energies (54 atoms, 12 k-points, bands at 2 k-points): 5.2 min on 32 vCPUs (AMD EPYC).", "Our DFT code, r²SCAN single point with band energies (54 atoms, 45 k-points, bands at 4 k-points): 24 s on 16 vCPUs (AMD EPYC).", "Our DFT code, r²SCAN DFPT Γ-point phonons, permittivity and Born charges with their ground state (54 atoms, 18 k-points, further k-points of its own for the field's response): 8.8 min on 16 vCPUs (AMD EPYC).", "pydefect, finite-size charge corrections, 18 runs: 2 to 3 s each on 4 vCPUs, summing to 45 s.", "Its runs, timed or not, include those on the perfect crystal, and any on an element, but not those behind its hull of competing phases."]}}